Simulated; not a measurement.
{"formula": "Ag3RuBr2F6", "space_group": "C2/m", "property": "Bader charges", "method": {"name": "r²SCAN, with Bader's analysis of the density", "program": "our DFT code", "known_error": "In our tests on over 100 crystals, our DFT code's and VASP's mean charges of an element differed by 0.01 e in the median, and by about 0.3 e at most, in perchlorates, where our DFT code's match a calculation with all the electrons."}, "notes": ["Sites are numbered by element in the order of the structure's list, and are given only where an element's atoms differ by 0.05 e or more.", "A Bader charge is not an oxidation state: in a salt it's usually smaller, and in an alloy it also counts how the atoms share the space.", "Our own script averages the atoms' charges, and gives any maximum of the density on a bond between two like atoms of a non-metal or metalloid to those atoms.", "The remaining notes are on the crystal's structure and ground state.", "r²SCAN can choose the wrong magnetic order, or give one to a crystal that really has none."], "caution": "The crystal's structure or ground state is in some doubt; see the notes after the results.", "structure": {"cell": {"a": 13.509, "b": 6.873, "c": 4.706, "beta": 90.43}, "sites": [["Ag", "2a", 0, 0, 0], ["Ag", "4f", 0.25, 0.25, 0.5], ["Ru", "2d", 0, 0.5, 0.5], ["Br", "4i", 0.1883, 0, 0.1316], ["F", "4i", 0.3857, 0, 0.725], ["F", "8j", 0.0599, 0.3037, 0.721]], "relaxed_in": "r²SCAN", "starting_structure": "a calculated one from the Alexandria database"}, "values": {"mean_charges_e": {"Ag": 0.65, "Ru": 2.45, "Br": -0.4, "F": -0.6}, "charges_of_unlike_sites_e": {"Ag1": 0.71, "Ag2": 0.63}, "mean_basin_volumes_Å3": {"Ag": 21.0, "Ru": 9.6, "Br": 30.7, "F": 14.1}}, "ground_state": {"method": "r²SCAN", "program": "our DFT code", "energy_above_hull_meV_per_atom": 0, "magnetic_order": "antiferromagnetic"}, "notes_on_the_results": {"notes": ["The remaining notes are on the crystal's structure and ground state.", "Without a U, the gap in r²SCAN of a compound with moments on an open d shell can be several times too narrow.", "The ground state leaves out spin–orbit coupling, which is strong on Ru, and can change or remove the moments, and with them the order and any gap."]}, "run_times": {"this_property": ["Our DFT code, r²SCAN single point with Bader charges (24 atoms, 96 k-points, spin-polarised): 40 s on 16 vCPUs (Intel Xeon)."]}}